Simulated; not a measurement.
{"formula": "Zr4CoRu3", "space_group": "P4/mmm", "property": "relaxed structure and formation energy", "method": {"name": "r²SCAN", "program": "dft", "known_error": "On magnetic metals in our tests, it missed measured formation enthalpies by 0.08 eV per atom and volumes by 2% on average. Its competing phases and elements may have used any of our builds. Put on one zero, their energies agreed within 0.13 meV per atom in nine of ten, but about one magnetic run in fifty ended in another state."}, "notes": ["A learned potential took the relaxation's first steps, and DFT finished it. No distortion of lower symmetry was looked for, except any that an order of spins or orbitals brings, so the crystal may be unstable against one.", "The hull is built from a list of measured and predicted phases of these elements, in the same method. Most of those were relaxed by a learned potential and then loosely by DFT, which in a few left the potential's cell as it was.", "In our tests the cohesive energies of 22 transition metals missed by 0.4 eV per atom on average, and a compound carries its elements' errors in proportion.", "The states at the Fermi level are averaged over about 0.1 eV.", "A label such as Zr1 counts that element's sites, in the structure's order.", "The formation energy is relative to ω-Zr (lower in r²SCAN than its usual form), ferromagnetic fcc Co (lower in r²SCAN than its usual form) and hcp Ru.", "Our list of phases has no other structure of this formula, so none was compared.", "r²SCAN puts the magnetic metals Cr, Fe and Co too low in energy beside many of their compounds, so one that has been made can seem unstable, most of all where that element is among its competing phases. In our tests, the formation energies of CoSb, Co₂P, Zr₂Co, HfCo₂, FeGe, FeSi and Cr₃Si lay about 0.1 to 0.2 eV per atom above measured ones, but those of Pt's alloys with Cr or Fe (CrPt₃, FePt, FePt₃ and Fe₃Pt) lay about as far below.", "r²SCAN can give a metal moments that are too large, or that the real one lacks, and can choose the wrong order."], "values": {"formation_energy_eV_per_atom": -0.612, "energy_above_hull_meV_per_atom": 7, "cohesive_energy_eV_per_atom": 6.41, "band_gap_eV": 0.0, "states_at_fermi_level_per_eV_per_atom": 0.38, "unenhanced_sommerfeld_coefficient_mJ_per_K2_per_mol_of_atoms": 0.9, "density_g_per_cm3": 8.8, "volume_Å3_per_atom": 17.14, "magnetic_order": "ferromagnetic", "kind_of_order_is_decided_in_this_method": true, "net_moment_μB_per_formula_unit": 1.25, "dimensions_of_bonding": 3, "is_polar": false, "nearest_neighbours_Å": {"Zr–Co": 2.8, "Zr–Ru": 2.81}, "neighbours": {"Zr1": "4 Co at 2.80 Å, 4 Ru at 2.83 Å and 6 Zr (1 at 3.20, 4 at 3.24 and 1 at 3.28 Å)", "Zr2": "8 Ru (4 at 2.81 and 4 at 2.82 Å) and 6 Zr (4 at 3.24 and 2 at 3.28 Å)", "Co": "8 Zr at 2.80 Å, 4 Co at 3.24 Å and 2 Ru at 3.25 Å", "Ru1": "8 Zr at 2.82 Å and 6 Ru (4 at 3.24 and 2 at 3.27 Å)", "Ru2": "8 Zr (4 at 2.81 and 4 at 2.83 Å), 5 Ru (4 at 3.24 and 1 at 3.27 Å) and 1 Co at 3.25 Å"}, "lowest_mixture_of_other_formulas": [{"formula": "ZrRu", "space_group": "Pm-3m", "share_of_atoms": 0.75, "formation_energy_eV_per_atom": -0.72, "structure_is_from": "the Materials Project"}, {"formula": "ZrCo", "space_group": "Pm-3m", "share_of_atoms": 0.25, "formation_energy_eV_per_atom": -0.318, "structure_is_from": "the Materials Project"}], "energy_above_that_mixture_meV_per_atom": 7}, "structure": {"cell": {"a": 3.242, "c": 13.048}, "sites": [["Zr", "2g", 0, 0, 0.1227], ["Zr", "2g", 0, 0, 0.3742], ["Co", "1c", 0.5, 0.5, 0], ["Ru", "1d", 0.5, 0.5, 0.5], ["Ru", "2h", 0.5, 0.5, 0.2493]], "relaxed_in": "r²SCAN", "before_relaxation": {"source": "a calculated one from the Alexandria database", "space_group": "P4/mmm", "cell": {"a": 3.254, "c": 13.075}, "sites": [["Zr", "2g", 0, 0, 0.1208], ["Zr", "2g", 0, 0, 0.3734], ["Co", "1c", 0.5, 0.5, 0], ["Ru", "1d", 0.5, 0.5, 0.5], ["Ru", "2h", 0.5, 0.5, 0.2479]]}}, "run_times": {"relaxation_and_ground_state": ["The learned potential PET-OMat, first guess at the structure, which DFT may not use (8 atoms): 11 s on 4 vCPUs (AMD EPYC).", "r²SCAN single point, 7 runs: from 9 s (8 atoms, 64 k-points, spin-polarised) to 32 s (16 atoms, 162 k-points, spin-polarised, light settings) on 4 vCPUs (AMD EPYC), summing to 2.0 min.", "r²SCAN single point, 9 runs (spin-polarised): from 13 s (16 atoms, 216 k-points, light settings) to 99 s (32 atoms, 256 k-points) on 16 vCPUs (AMD EPYC), summing to 5.1 min.", "r²SCAN relaxation, 3 runs (spin-polarised): from 14 s (8 atoms, 256 k-points, 5 steps) to 73 s (32 atoms, 64 k-points, 5 steps) on 16 vCPUs (AMD EPYC), summing to 1.8 min.", "r²SCAN single point with band energies (8 atoms, 1,024 k-points, bands at 175 k-points, spin-polarised): 15 s on 16 vCPUs (AMD EPYC).", "Together these used 2.0 vCPU-hours."]}}